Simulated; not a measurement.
{"formula": "SrZrNbIr2", "space_group": "I-4m2", "property": "Bader charges", "method": {"name": "r²SCAN, with Bader's analysis of the density", "program": "our DFT code", "known_error": "In our tests on over 100 crystals, our DFT code's and VASP's mean charges of an element differed by 0.01 e in the median, and by about 0.3 e at most, in perchlorates, where our DFT code's match a calculation with all the electrons."}, "notes": ["A Bader charge is not an oxidation state: in a salt it's usually smaller, and in an alloy it also counts how the atoms share the space.", "Our own script averages the atoms' charges, and gives any maximum of the density on a bond between two like atoms of a non-metal or metalloid to those atoms.", "Electrons between the atoms, as in an electride, count as an atom's unless the density has a maximum there.", "The values leave out spin–orbit coupling."], "structure": {"cell": {"a": 4.543, "c": 10.714}, "sites": [["Sr", "2a", 0, 0, 0], ["Zr", "2c", 0, 0.5, 0.25], ["Nb", "2d", 0, 0.5, 0.75], ["Ir", "4e", 0, 0, 0.3769]], "relaxed_in": "r²SCAN", "starting_structure": "a calculated one from the Alexandria database"}, "values": {"mean_charges_e": {"Sr": 1.35, "Zr": 1.52, "Nb": 1.06, "Ir": -1.96}, "mean_basin_volumes_Å3": {"Sr": 18.5, "Zr": 14.9, "Nb": 17.0, "Ir": 30.1}}, "ground_state": {"method": "r²SCAN", "program": "our DFT code", "energy_above_hull_meV_per_atom": 14, "magnetic_order": "none"}, "run_times": {"this_property": ["Our DFT code, r²SCAN single point with Bader charges (5 atoms, 864 k-points): 23 s on 4 vCPUs (AMD EPYC)."]}}